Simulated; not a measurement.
{"formula": "Tl3Zn2MnF9", "space_group": "P-3m1", "property": "relaxed structure and formation energy", "method": {"name": "r²SCAN+U (U = 1.7 eV on Mn)", "program": "our DFT code", "known_error": "On oxides and halides with a U in our tests, it missed measured formation enthalpies by 0.03 eV per atom and volumes by 1% on average. Its competing phases and elements may have used any of our builds. Put on one zero, their energies agreed within 0.13 meV per atom in nine of ten, but about one magnetic run in fifty ended in another state."}, "notes": ["A learned potential took the relaxation's first steps, and DFT finished it. No distortion of lower symmetry was looked for, except any that an order of spins or orbitals brings, so the crystal may be unstable against one.", "The values with spin–orbit coupling rest on a further run, with no atom moved and the spins started along c. All the others leave it out. In our tests on six compounds, our DFT code and VASP differed by 0.01 eV per atom on average in the coupling's effect on the formation energy.", "The hull is built from a list of measured and predicted phases of these elements, in the same method. Most of those were relaxed by a learned potential and then loosely by DFT, which in a few left the potential's cell as it was.", "The energies of the metals with a U, and of O₂, F₂ and Cl₂, each have a shift that is fitted to measured formation enthalpies.", "In our tests on fluorides of Cr and Co, the method favoured the metal's higher valence by about 0.2 eV per metal atom, which bears on the energy above the hull.", "A label such as Tl1 counts that element's sites, in the structure's order.", "The formation energy is relative to hcp Tl, hcp Zn, Mn's fitted energy and F₂'s fitted energy.", "Our list of phases has no other structure of this formula, so none was compared.", "Its gap is called direct or indirect in the zone of the magnetic cell, which is twice as large as the crystal's primitive cell and folds its bands.", "In our tests on five chlorides and bromides, the gap in r²SCAN with a U was up to 1.5 eV too narrow. We have tested no fluoride, whose gap may be several eV too narrow.", "With spin–orbit coupling a gap in r²SCAN+U is usually too narrow, so it needn't be nearer the real one than the gap without.", "r²SCAN+U can choose the wrong magnetic order, or give one to a crystal that really has none."], "caution": "Some of these results are doubtful; see the notes after them.", "structure": {"cell": {"a": 5.883, "c": 7.211}, "sites": [["Tl", "1a", 0, 0, 0], ["Tl", "2d", "1/3", "2/3", 0.3306], ["Zn", "2d", "1/3", "2/3", 0.837], ["Mn", "1b", 0, 0, 0.5], ["F", "3e", 0.5, 0, 0], ["F", "6i", 0.1701, 0.8299, 0.6722]], "relaxed_in": "r²SCAN+U (U = 1.7 eV on Mn)", "before_relaxation": {"source": "a calculated one from the Alexandria database", "space_group": "P-3m1", "cell": {"a": 5.99, "c": 7.34}, "sites": [["Tl", "1a", 0, 0, 0], ["Tl", "2d", "1/3", "2/3", 0.3306], ["Zn", "2d", "1/3", "2/3", 0.836], ["Mn", "1b", 0, 0, 0.5], ["F", "3e", 0.5, 0, 0], ["F", "6i", 0.1696, 0.8304, 0.6712]]}}, "values": {"formation_energy_eV_per_atom": -2.436, "energy_above_hull_meV_per_atom": 0, "band_gap_eV": 3.6, "gap_is_direct": false, "least_direct_gap_eV": 3.72, "density_g_per_cm3": 7.45, "volume_Å3_per_atom": 14.41, "magnetic_order": "antiferromagnetic", "kind_of_order_is_decided_in_this_method": true, "net_moment_μB_per_formula_unit": 0.0, "formation_energy_with_spin_orbit_eV_per_atom": -2.396, "band_gap_with_spin_orbit_eV": 3.41, "dimensions_of_bonding": 3, "is_polar": false, "nearest_neighbours_Å": {"Zn–F": 2.04, "Mn–F": 2.13, "Tl–F": 2.93}, "neighbours": {"Tl1": "12 F (6 at 2.93 and 6 at 2.94 Å) [TlF₁₂ cuboctahedron]", "Tl2": "12 F (3 at 2.93, 6 at 2.94 and 3 at 2.97 Å) [TlF₁₂ cuboctahedron]", "Zn": "6 F (3 at 2.04 and 3 at 2.07 Å) [ZnF₆ octahedron]", "Mn": "6 F at 2.13 Å [MnF₆ octahedron]", "F1": "2 Zn at 2.07 Å (180° apart) and 4 Tl (2 at 2.93 and 2 at 2.94 Å)", "F2": "1 Zn at 2.04 Å, 1 Mn at 2.13 Å (Zn–F–Mn 180°) and 4 Tl (1 at 2.93, 2 at 2.94 and 1 at 2.97 Å)"}, "shortest_distances_of_other_pairs_Å": {"Tl–Zn": 3.56, "Tl–Mn": 3.61}, "lowest_mixture_of_other_formulas": [{"formula": "TlZnF3", "space_group": "Pm-3m", "share_of_atoms": 0.667, "formation_energy_eV_per_atom": -2.36, "structure_is_from": "the Materials Project"}, {"formula": "TlMnF3", "space_group": "Pm-3m", "share_of_atoms": 0.333, "formation_energy_eV_per_atom": -2.581, "structure_is_from": "the Materials Project"}], "energy_above_that_mixture_meV_per_atom": -2}, "notes_on_the_results": {"notes": ["Through its 12 F, Tl1 shares faces with 6 Tl, 6 Zn and 2 Mn, and corners with 12 Tl. Through its 12 F, Tl2 shares faces with 6 Tl, 5 Zn and 3 Mn, and corners with 12 Tl. Through its 6 F, Zn shares faces with 8 Tl, and corners with 3 Zn (Zn–F–Zn 180°) and 3 Mn. Through its 6 F, Mn shares faces with 8 Tl, and corners with 6 Zn.", "Occupations of the d shells' natural orbitals, out of 1 for each spin, with U = 1.7 eV on Mn: Mn, majority 1.00 × 3, 0.99 × 2 and minority 0.07 × 2, 0.02 × 3.", "Its band edges weren't searched for again with spin–orbit coupling, so its gap with that may be too wide."]}, "run_times": {"relaxation_and_ground_state": ["The learned potential PET-OMat, first guess at the structure, which DFT may not use (15 atoms): 10 s on 4 vCPUs (AMD EPYC).", "Our DFT code, r²SCAN+U single point, 5 runs (spin-polarised): from 10 s (15 atoms, 48 k-points, light settings) to 28 s (30 atoms, 24 k-points, light settings) on 4 vCPUs, summing to 85 s.", "Our DFT code, r²SCAN+U single point (30 atoms, 24 k-points, spin-polarised, light settings): 20 s on 16 vCPUs (Intel Xeon).", "Our DFT code, r²SCAN+U relaxation, 4 runs (spin-polarised): from 7 s (15 atoms, 4×4×4 k-mesh, 7 steps) to 23 s (30 atoms, 144 k-points, 2 steps) on 16 vCPUs, summing to 64 s.", "Our DFT code, r²SCAN+U single point with band energies, 3 runs (30 atoms, spin-polarised): from 12 s (24 k-points, bands at 10 k-points) to 60 s (144 k-points, bands at 47 k-points) on 16 vCPUs, summing to 2.1 min.", "Our DFT code, r²SCAN+U+SOC single point with band energies (30 atoms, 24 k-points, bands at 10 k-points): 39 s on 16 vCPUs (AMD EPYC).", "Together these used 73 vCPU-minutes."]}}